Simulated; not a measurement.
{"series": "Al(hfac)I* → Al(hfac)* + I* (hfac is hexafluoroacetylacetonate, C5HO2F6), on the clean faces of conductors", "what_changes": "the face", "about": "These values are gathered from the members' own records, and the series may have further members that aren't given here. A pair of members is compared in the methods that have both. The methods disagree on it if two put it in opposite orders, each by more than any stated margin, and it's otherwise too close to tell if one is within that margin. Signs are counted likewise. A percentage is null where the mean size is within the margin. Agreement between methods doesn't show that they're right.", "quantities": [{"quantity": "the reaction's energy, in eV", "methods_and_checks": ["Plane-wave PAW DFT. rev-vdW-DF2 made the structures and vibrations, from starts that learned potentials proposed, and r²SCAN+rVV10, optB88-vdW and RPBE are single points on those structures. optB88-vdW is close kin to rev-vdW-DF2, so their agreement shows little, and RPBE has no dispersion, so it binds large fragments too weakly. A star marks what is adsorbed. Each fragment is alone in its cell on a clean face, where a film that grows is crowded and rough. Energies are electronic, with no zero-point energy unless they say so. Against 9 binding energies of H, O and small molecules on Ru, Rh and Ir, derived from measurements, the mean absolute error was 0.33 eV (29% of the mean size) in rev-vdW-DF2, 0.49 (43%) in r²SCAN+rVV10, 0.33 (29%) in optB88-vdW and 0.29 (25%) in RPBE. In rev-vdW-DF2, all of them were too strong. RPBE's error is mostly that of NH₃ and two alkanes, which it binds too weakly or not at all. In rev-vdW-DF2, 7 differences between them of over 0.2 eV (0.61 on average) were 25% off, and 100% had the right sign. So rev-vdW-DF2 missed our pass mark (0.2 eV and 25%, with differences under 50% off and 85% right in sign). Trends between faces are barely tested. No measured case had a halogen, a precursor or a large ligand, or was on Mo or a compound. In all 26 whole reactions that were checked against tabulated enthalpies (of metal halides, carbonyls and RuO₄), all four methods put the way from the gaseous precursor to the film too far uphill, by a mean 1.6 to 1.9 eV a molecule (47% to 57% of the mean size). Their spread doesn't show this error, and how it's shared among the steps is unknown."], "members": [{"member": "η₂-CuAl(001)", "rev-vdW-DF2": 0.32, "r²SCAN+rVV10": 0.56, "optB88-vdW": 0.33, "RPBE": 0.41}, {"member": "θ-CuAl₂(001)", "rev-vdW-DF2": 0.62, "r²SCAN+rVV10": 0.48, "optB88-vdW": 0.8, "RPBE": 0.64}, {"member": "θ-CuAl₂(101)", "rev-vdW-DF2": 0.13, "r²SCAN+rVV10": -0.01, "optB88-vdW": 0.26, "RPBE": 0.05}], "agreement": {"margin": 0.05, "all methods but RPBE": {"on_each_member's_sign": {"agree": 2, "disagree": 0, "too_close_to_tell": 1}, "on_each_pair's_order": {"agree": 2, "disagree": 1}}, "all methods": {"on_each_member's_sign": {"agree": 2, "disagree": 0, "too_close_to_tell": 1}, "on_each_pair's_order": {"agree": 2, "disagree": 1}}, "r²SCAN+rVV10 against rev-vdW-DF2": {"on_each_member's_sign": {"agree": 2, "disagree": 0, "too_close_to_tell": 1}, "on_each_pair's_order": {"agree": 2, "disagree": 1}, "mean_difference": -0.0133, "mean_absolute_difference_as_percent_of_the_mean_size": 48.6, "mean_absolute_difference_in_changes_between_members_as_percent_of_their_mean_size": 77.6}, "optB88-vdW against rev-vdW-DF2": {"on_each_member's_sign": {"agree": 3, "disagree": 0}, "on_each_pair's_order": {"agree": 3, "disagree": 0}, "mean_difference": 0.107, "mean_absolute_difference_as_percent_of_the_mean_size": 29.9, "mean_absolute_difference_in_changes_between_members_as_percent_of_their_mean_size": 34.7}, "RPBE against rev-vdW-DF2": {"on_each_member's_sign": {"agree": 2, "disagree": 0, "too_close_to_tell": 1}, "on_each_pair's_order": {"agree": 3, "disagree": 0}, "mean_difference": 0.01, "mean_absolute_difference_as_percent_of_the_mean_size": 17.8, "mean_absolute_difference_in_changes_between_members_as_percent_of_their_mean_size": 34.7}}}, {"quantity": "the barrier, as the rise from the reactants to the highest of them, the top and the products, in eV", "methods_and_checks": ["Plane-wave PAW DFT. rev-vdW-DF2 made the structures and vibrations, from starts that learned potentials proposed, and r²SCAN+rVV10, optB88-vdW and RPBE are single points on those structures. optB88-vdW is close kin to rev-vdW-DF2, so their agreement shows little, and RPBE has no dispersion, so it binds large fragments too weakly. A star marks what is adsorbed. Each fragment is alone in its cell on a clean face, where a film that grows is crowded and rough. Energies are electronic, with no zero-point energy unless they say so. Against 15 barriers of small molecules on Ru, Rh, Ir and NiAl, derived from measurements (three are those of functionals that match molecular beams, one of them RPBE), the mean absolute error was 0.41 eV (46% of the mean size) in rev-vdW-DF2, 0.50 (55%) in r²SCAN+rVV10, 0.35 (39%) in optB88-vdW and 0.16 (18%) in RPBE. On average rev-vdW-DF2 put the 7 from the gas 0.56 eV (77%) too low, the 5 splittings on the surface 0.29 eV (31%) too low and the 3 recombinations 0.28 eV (22%) too high. In rev-vdW-DF2, 29 differences between them of over 0.2 eV (0.87 on average) were 58% off, and 86% had the right sign. So rev-vdW-DF2 missed our pass mark (0.2 eV and 25%, with differences under 50% off and 85% right in sign). RPBE met it. Trends between faces are barely tested. No measured case had a halogen, a precursor or a large ligand, or was on Mo or a silicide. In all 26 whole reactions that were checked against tabulated enthalpies (of metal halides, carbonyls and RuO₄), all four methods put the way from the gaseous precursor to the film too far uphill, by a mean 1.6 to 1.9 eV a molecule (47% to 57% of the mean size). Their spread doesn't show this error, and how it's shared among the steps is unknown."], "members": [{"member": "η₂-CuAl(001)", "rev-vdW-DF2": 0.42, "r²SCAN+rVV10": 0.6, "optB88-vdW": 0.44, "RPBE": 0.61}, {"member": "θ-CuAl₂(001)", "rev-vdW-DF2": 0.64, "r²SCAN+rVV10": 0.82, "optB88-vdW": 0.8, "RPBE": 0.64}, {"member": "θ-CuAl₂(101)", "rev-vdW-DF2": 0.31, "r²SCAN+rVV10": 0.22, "optB88-vdW": 0.37, "RPBE": 0.28}], "agreement": {"margin": 0.05, "all methods but RPBE": {"on_each_member's_sign": {"agree": 3, "disagree": 0}, "on_each_pair's_order": {"agree": 3, "disagree": 0}}, "all methods": {"on_each_member's_sign": {"agree": 3, "disagree": 0}, "on_each_pair's_order": {"agree": 2, "disagree": 0, "too_close_to_tell": 1}}, "r²SCAN+rVV10 against rev-vdW-DF2": {"on_each_member's_sign": {"agree": 3, "disagree": 0}, "on_each_pair's_order": {"agree": 3, "disagree": 0}, "mean_difference": 0.09, "mean_absolute_difference_as_percent_of_the_mean_size": 32.8, "mean_absolute_difference_in_changes_between_members_as_percent_of_their_mean_size": 81.8}, "optB88-vdW against rev-vdW-DF2": {"on_each_member's_sign": {"agree": 3, "disagree": 0}, "on_each_pair's_order": {"agree": 3, "disagree": 0}, "mean_difference": 0.08, "mean_absolute_difference_as_percent_of_the_mean_size": 17.5, "mean_absolute_difference_in_changes_between_members_as_percent_of_their_mean_size": 42.4}, "RPBE against rev-vdW-DF2": {"on_each_member's_sign": {"agree": 3, "disagree": 0}, "on_each_pair's_order": {"agree": 2, "disagree": 0, "too_close_to_tell": 1}, "mean_difference": 0.0533, "mean_absolute_difference_as_percent_of_the_mean_size": 16.1, "mean_absolute_difference_in_changes_between_members_as_percent_of_their_mean_size": 66.7}}}]}